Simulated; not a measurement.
{"series": "Binding of Cl⁻, to give Bi(III) with n × chloride, at a net charge of +3 − n", "what_changes": "the number of ligands, n", "about": "These values are gathered from the members' own records, and the series may have further members that aren't given here. A pair of members is compared in the methods that have both. The methods disagree on it if two put it in opposite orders, each by more than any stated margin, and it's otherwise too close to tell if one is within that margin. Signs are counted likewise. A percentage is null where the mean size is within the margin. Agreement between methods doesn't show that they're right.", "quantities": [{"quantity": "log₁₀ K of binding, with 12 outer waters", "methods_and_checks": ["Single points in def2-TZVPD and SMD water, with any CCSD(T) in a local approximation (DLPNO) and near its basis limit, on B3LYP-D4's structures and vibrations of the lowest forms that a learned potential proposed, at 25 °C. Any CCSD(T) has ωB97M-V's outer waters. All methods share their arrangements, which scatter by about 6 kJ/mol a solute, so small differences between members may be chance. Against 553 binding constants that were measured, or follow from measured constants, ωB97M-V's values with 12 outer waters were 2.5 powers of ten off on average (50% of their mean size), with a mean error of +1.8. The other methods' average misses were: PBE0-D3(BJ) 3.3, r²SCAN-D4 2.9, CCSD(T) 2.5 (on 131). Between like-charged cases that differ only in the ion or the ligand, the 2741 changes were off by 67% of their measured mean size, and 92% of the 1754 of a power of ten or more had the right sign. Within one oxidation state, the 2708 changes were off by 67% of their measured mean size, and 92% of the 1736 of a power of ten or more had the right sign. The check of ωB97M-V, whose marks were 2 powers of ten, 50% and 85%, was missed."], "members": [{"member": "n = 1", "note": "[Bi(H₂O)₈]³⁺ + Cl⁻ ⇌ [BiCl(H₂O)₇]²⁺ + H₂O.", "ωB97M-V": 0.7, "PBE0-D3(BJ)": 1.3, "r²SCAN-D4": 0.5, "CCSD(T)": 3.3}, {"member": "n = 2", "note": "[BiCl(H₂O)₇]²⁺ + Cl⁻ ⇌ [BiCl₂(H₂O)₆]⁺ + H₂O.", "ωB97M-V": 0.0, "PBE0-D3(BJ)": -0.4, "r²SCAN-D4": -0.6, "CCSD(T)": 2.2}, {"member": "n = 3", "note": "[BiCl₂(H₂O)₆]⁺ + Cl⁻ ⇌ [BiCl₃(H₂O)₃] + 3 H₂O.", "ωB97M-V": 0.3, "PBE0-D3(BJ)": 5.0, "r²SCAN-D4": 1.9, "CCSD(T)": 3.4}, {"member": "n = 4", "note": "[BiCl₃(H₂O)₃] + Cl⁻ ⇌ [BiCl₄(H₂O)₂]⁻ + H₂O.", "ωB97M-V": 0.7, "PBE0-D3(BJ)": 0.5, "r²SCAN-D4": 0.4, "CCSD(T)": 1.9}, {"member": "n = 5", "note": "[BiCl₄(H₂O)₂]⁻ + Cl⁻ ⇌ [BiCl₅(H₂O)]²⁻ + H₂O. Its record lists a doubt.", "ωB97M-V": -1.2, "PBE0-D3(BJ)": -1.5, "r²SCAN-D4": -2.4, "CCSD(T)": -0.4}], "agreement": {"margin": 0.5, "all methods": {"on_each_member's_sign": {"agree": 0, "disagree": 1, "too_close_to_tell": 4}, "on_each_pair's_order": {"agree": 5, "disagree": 0, "too_close_to_tell": 5}}, "PBE0-D3(BJ) against ωB97M-V": {"on_each_member's_sign": {"agree": 2, "disagree": 0, "too_close_to_tell": 3}, "on_each_pair's_order": {"agree": 6, "disagree": 0, "too_close_to_tell": 4}, "mean_difference": 0.88, "mean_absolute_difference_as_percent_of_the_mean_size": 213.8, "mean_absolute_difference_in_changes_between_members_as_percent_of_their_mean_size": 246.7}, "r²SCAN-D4 against ωB97M-V": {"on_each_member's_sign": {"agree": 1, "disagree": 0, "too_close_to_tell": 4}, "on_each_pair's_order": {"agree": 6, "disagree": 0, "too_close_to_tell": 4}, "mean_difference": -0.14, "mean_absolute_difference_as_percent_of_the_mean_size": 134.5, "mean_absolute_difference_in_changes_between_members_as_percent_of_their_mean_size": 133.3}, "CCSD(T) against ωB97M-V": {"on_each_member's_sign": {"agree": 2, "disagree": 0, "too_close_to_tell": 3}, "on_each_pair's_order": {"agree": 5, "disagree": 0, "too_close_to_tell": 5}, "mean_difference": 1.98, "mean_absolute_difference_as_percent_of_the_mean_size": 341.4, "mean_absolute_difference_in_changes_between_members_as_percent_of_their_mean_size": 133.3}}}, {"quantity": "log₁₀ K of binding, with no outer waters", "methods_and_checks": ["Single points in def2-TZVPD and SMD water, with any CCSD(T) in a local approximation (DLPNO) and near its basis limit, on B3LYP-D4's structures and vibrations of the lowest forms that a learned potential proposed, at 25 °C. Each species' form was chosen by ωB97M-V, allowing for outer waters, and so needn't be its lowest without them, or in another method. Against 553 binding constants that were measured, or follow from measured constants, ωB97M-V's values with no outer waters were 9.3 powers of ten off on average (185% of their mean size), with a mean error of +9.3. The other methods' average misses were: PBE0-D3(BJ) 10.0, r²SCAN-D4 10.1, LC-ωPBE-D3(BJ) 10.4, CCSD(T) 9.1 (on 188). Between like-charged cases that differ only in the ion or the ligand, the 2741 changes were off by 121% of their measured mean size, and 93% of the 1754 of a power of ten or more had the right sign. Within one oxidation state, the 2708 changes were off by 120% of their measured mean size, and 93% of the 1736 of a power of ten or more had the right sign. The check of ωB97M-V, whose marks were 2 powers of ten, 50% and 85%, was missed."], "members": [{"member": "n = 1", "note": "[Bi(H₂O)₈]³⁺ + Cl⁻ ⇌ [BiCl(H₂O)₇]²⁺ + H₂O.", "ωB97M-V": 12.1, "PBE0-D3(BJ)": 13.0, "r²SCAN-D4": 12.7, "LC-ωPBE-D3(BJ)": 12.3, "CCSD(T)": 14.6}, {"member": "n = 2", "note": "[BiCl(H₂O)₇]²⁺ + Cl⁻ ⇌ [BiCl₂(H₂O)₆]⁺ + H₂O.", "ωB97M-V": 8.8, "PBE0-D3(BJ)": 9.7, "r²SCAN-D4": 9.5, "LC-ωPBE-D3(BJ)": 9.1, "CCSD(T)": 10.9}, {"member": "n = 3", "note": "[BiCl₂(H₂O)₆]⁺ + Cl⁻ ⇌ [BiCl₃(H₂O)₃] + 3 H₂O.", "ωB97M-V": 10.5, "PBE0-D3(BJ)": 12.8, "r²SCAN-D4": 10.7, "LC-ωPBE-D3(BJ)": 12.6, "CCSD(T)": 13.6}, {"member": "n = 4", "note": "[BiCl₃(H₂O)₃] + Cl⁻ ⇌ [BiCl₄(H₂O)₂]⁻ + H₂O.", "ωB97M-V": 6.7, "PBE0-D3(BJ)": 7.6, "r²SCAN-D4": 8.0, "LC-ωPBE-D3(BJ)": 6.7, "CCSD(T)": 8.0}, {"member": "n = 5", "note": "[BiCl₄(H₂O)₂]⁻ + Cl⁻ ⇌ [BiCl₅(H₂O)]²⁻ + H₂O. Its record lists a doubt.", "ωB97M-V": 4.9, "PBE0-D3(BJ)": 5.2, "r²SCAN-D4": 5.3, "LC-ωPBE-D3(BJ)": 4.9, "CCSD(T)": 5.7}], "agreement": {"margin": 0.5, "all methods": {"on_each_member's_sign": {"agree": 5, "disagree": 0}, "on_each_pair's_order": {"agree": 9, "disagree": 0, "too_close_to_tell": 1}}, "PBE0-D3(BJ) against ωB97M-V": {"on_each_member's_sign": {"agree": 5, "disagree": 0}, "on_each_pair's_order": {"agree": 9, "disagree": 0, "too_close_to_tell": 1}, "mean_difference": 1.06, "mean_absolute_difference_as_percent_of_the_mean_size": 12.3, "mean_absolute_difference_in_changes_between_members_as_percent_of_their_mean_size": 22.0}, "r²SCAN-D4 against ωB97M-V": {"on_each_member's_sign": {"agree": 5, "disagree": 0}, "on_each_pair's_order": {"agree": 10, "disagree": 0}, "mean_difference": 0.64, "mean_absolute_difference_as_percent_of_the_mean_size": 7.4, "mean_absolute_difference_in_changes_between_members_as_percent_of_their_mean_size": 13.7}, "LC-ωPBE-D3(BJ) against ωB97M-V": {"on_each_member's_sign": {"agree": 5, "disagree": 0}, "on_each_pair's_order": {"agree": 9, "disagree": 0, "too_close_to_tell": 1}, "mean_difference": 0.52, "mean_absolute_difference_as_percent_of_the_mean_size": 6.0, "mean_absolute_difference_in_changes_between_members_as_percent_of_their_mean_size": 24.7}, "CCSD(T) against ωB97M-V": {"on_each_member's_sign": {"agree": 5, "disagree": 0}, "on_each_pair's_order": {"agree": 10, "disagree": 0}, "mean_difference": 1.96, "mean_absolute_difference_as_percent_of_the_mean_size": 22.8, "mean_absolute_difference_in_changes_between_members_as_percent_of_their_mean_size": 31.9}}}, {"quantity": "the product's shortest bond from the centre to that ligand, in Å", "methods_and_checks": ["B3LYP-D4 in C-PCM water, with no outer waters. Each species' form was chosen by ωB97M-V, allowing for outer waters, and so needn't be its lowest without them, or in another method."], "members": [{"member": "n = 1", "note": "In [BiCl(H₂O)₇]²⁺.", "B3LYP-D4": 2.633}, {"member": "n = 2", "note": "In [BiCl₂(H₂O)₆]⁺.", "B3LYP-D4": 2.639}, {"member": "n = 3", "note": "In [BiCl₃(H₂O)₃].", "B3LYP-D4": 2.605}, {"member": "n = 4", "note": "In [BiCl₄(H₂O)₂]⁻.", "B3LYP-D4": 2.634}, {"member": "n = 5", "note": "In [BiCl₅(H₂O)]²⁻.", "B3LYP-D4": 2.655}]}]}